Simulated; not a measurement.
{"formula": "MnTiMoO6", "space_group": "P4_2nm", "property": "electric field gradients and quadrupole couplings", "method": {"name": "r²SCAN+U (U = 1.7 eV on Mn, 1.4 eV on Ti and 2.7 eV on Mo)", "program": "dft", "known_error": "In our tests on 74 crystals, none a known magnet or with a U, 83 quadrupole couplings lay typically 10% from the measured ones, but small ones can be far off, and in four salts with nearly degenerate d orbitals Fe's Mössbauer splittings were mostly 1.6 to 3 times too large."}, "notes": ["The gradients are for atoms at rest. Vzz is the tensor's principal value of largest size. A coupling is the size of eQVzz/h, for the isotope's tabulated quadrupole moment Q (Stone, IAEA, INDC(NDS)-0833, 2021). A site's number counts its element's sites in the structure's order.", "The gradients are those of the magnetic state, whose order, uneven filling of the orbitals or slight distortion can give a site a gradient or an asymmetry that the structure's symmetry forbids. Where it makes a site's atoms differ, the largest is given. An NQR line leaves out the hyperfine field of that order, which would split it.", "The remaining notes are on the crystal's structure and ground state.", "The gap in r²SCAN+U may be too narrow, but a U on Mo or W can also open a gap in a crystal that is really a metal.", "r²SCAN+U can choose the wrong magnetic order, or give one to a crystal that really has none."], "caution": "The crystal's structure or ground state is in some doubt; see the notes after the results.", "structure": {"cell": {"a": 4.548, "c": 9.254}, "sites": [["Mn", "2a", 0, 0, 0], ["Ti", "2a", 0, 0, 0.338], ["Mo", "2a", 0, 0, 0.667], ["O", "4c", 0.1992, 0.1992, 0.4973], ["O", "4c", 0.2013, 0.2013, 0.8267], ["O", "4c", 0.2049, 0.2049, 0.173]], "relaxed_in": "r²SCAN+U (U = 1.7 eV on Mn, 1.4 eV on Ti and 2.7 eV on Mo)", "starting_structure": "a calculated one from the Alexandria database"}, "values": {"sites": {"Mn": {"Vzz_1e21_V_per_m2": 4.92, "asymmetry": 0.17, "Vzz_axis": "at right angles to c (towards a neighbouring O)", "isotope": "55Mn", "quadrupole_coupling_size_MHz": 39.2, "highest_NQR_line_MHz": 11.7}, "Ti": {"Vzz_1e21_V_per_m2": -4.61, "asymmetry": 0.63, "isotope": "49Ti", "quadrupole_coupling_size_MHz": 27.5, "highest_NQR_line_MHz": 5.65}, "Mo": {"Vzz_1e21_V_per_m2": 3.28, "asymmetry": 0.73, "isotope": "95Mo", "quadrupole_coupling_size_MHz": 1.74, "highest_NQR_line_MHz": 0.482}, "O1": {"Vzz_1e21_V_per_m2": 5.37, "asymmetry": 0.75, "isotope": "17O", "quadrupole_coupling_size_MHz": 3.32, "highest_NQR_line_MHz": 0.915}, "O2": {"Vzz_1e21_V_per_m2": -4.18, "asymmetry": 0.14, "isotope": "17O", "quadrupole_coupling_size_MHz": 2.59, "highest_NQR_line_MHz": 0.774}, "O3": {"Vzz_1e21_V_per_m2": -3.01, "asymmetry": 0.63, "isotope": "17O", "quadrupole_coupling_size_MHz": 1.86, "highest_NQR_line_MHz": 0.524}}}, "ground_state": {"method": "r²SCAN+U", "program": "dft", "energy_above_hull_meV_per_atom": 62, "magnetic_order": "ferromagnetic"}, "notes_on_the_results": {"notes": ["By Löwdin's projections, Mn's d orbitals hold 5.00 electrons, and dxy + dx²−y² − (dxz + dyz)/2 − dz² is +0.34, with z along the axis of Vzz. These counts move charge from anions to cations, so they compare only between sites with like neighbours, and to about 0.03 electron. A positive imbalance makes Vzz more positive, but uneven p orbitals, which aren't counted, often outweigh it.", "The remaining notes are on the crystal's structure and ground state.", "The electrons with a U may settle in several states, and this is the lowest that a search found in this cell."]}, "run_times": {"this_property": ["r²SCAN+U single point with electric field gradients (18 atoms, 192 k-points, spin-polarised): 68 s on 4 vCPUs (AMD EPYC).", "r²SCAN+U single point (18 atoms, 192 k-points, spin-polarised): 98 s on 4 vCPUs (AMD EPYC).", "Together these used 11 vCPU-minutes."]}}